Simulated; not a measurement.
{"formula": "SrIBr2", "space_group": "C2/m", "property": "band gap", "method": {"name": "HSE06, without phonons or spin–orbit coupling, but for the values that name the coupling", "program": "dft", "known_error": "In our tests on 150 semiconductors to which it gave 1 to 4 eV, HSE06 missed the measured gap by 0.3 eV on average, and was up to about 1 eV too narrow in ionic ones."}, "notes": ["The change that spin–orbit coupling makes to the gap is from HSE06 made self-consistent with it.", "In our tests on 16 gaps under 4 eV, HSE06 with the coupling was 0.2 eV narrower than measured on average, and it can be 1 eV narrower in an ionic crystal.", "Coordinates of k are in the reciprocal axes of the conventional cell."], "structure": {"cell": {"a": 19.137, "b": 4.605, "c": 8.017, "beta": 110.35}, "sites": [["Sr", "4i", 0.2242, 0, 0.2211], ["I", "4i", 0.039, 0, 0.1778], ["Br", "4i", 0.1781, 0, 0.5606], ["Br", "4i", 0.3398, 0, 0.0367]], "relaxed_in": "r²SCAN+rVV10", "starting_structure": "a calculated one from the Alexandria database"}, "values": {"band_gap_eV": 2.73, "gap_type": "direct", "valence_top_at": "zone-boundary point k = (0, 0, 0.5)", "conduction_bottom_at": "zone-boundary point k = (0, 0, 0.5)", "least_direct_gap_eV": 2.73, "band_gap_with_spin_orbit_eV": 2.58, "gap_type_with_spin_orbit": "indirect, but nearly direct", "least_direct_gap_with_spin_orbit_eV": 2.6}, "ground_state": {"method": "r²SCAN+rVV10", "program": "dft", "energy_above_hull_meV_per_atom": 71, "band_gap_eV": 1.99, "band_gap_with_spin_orbit_eV": 1.86, "magnetic_order": "none"}, "notes_on_the_results": {"notes": ["The remaining notes are on the crystal's structure and ground state.", "The crystal's relaxation began in space group P-1 with 8 atoms in the primitive cell, and ended within 0.03 Å of the higher symmetry of space group C2/m."]}, "run_times": {"this_property": ["HSE06 single point with band energies, 2 runs (8 atoms): 11 s (40 k-points, bands at 4 k-points) and 14 s (16 k-points, bands at 1 k-point) on 16 vCPUs.", "HSE06+SOC single point with band energies (8 atoms, 16 k-points, bands at 1 k-point): 30 s on 16 vCPUs (AMD EPYC).", "Together these used 15 vCPU-minutes."]}}